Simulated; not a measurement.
{"formula": "La2Bi7O14", "space_group": "P1", "property": "magnetic ground state among collinear orders", "method": {"name": "r²SCAN+rVV10", "program": "dft", "known_error": "On insulators without a U in our tests, it told rightly whether a magnet has a net moment or is an antiferromagnet in 124 of 135, missed measured ordered moments by 0.4 μB on average, and gave an order to 9 of 22 that really have none. Its competing phases and elements may have used one too. Put on one zero, their energies agreed within 0.13 meV per atom in nine of ten, but about one magnetic run in fifty ended in another state."}, "notes": ["The moments are spins alone, and a site's is that within a sphere whose radius is about 0.4 of its atom's shortest bond.", "A label such as Bi3 counts that element's sites, in the structure's order.", "The values with spin–orbit coupling rest on a further run, with no atom moved and the spins started along c. All the others leave it out."], "caution": "Some of these results are doubtful; see the notes after them.", "values": {"magnetic_order": "antiferromagnetic", "kind_of_order_is_decided_in_this_method": false, "net_moment_μB_per_formula_unit": 0.0, "site_moments_μB": {"Bi3": [0.06, -0.06], "O2": [0.13, -0.13], "O3": [0.14, -0.14], "O7": [0.17, -0.17], "O12": [0.17, -0.17]}, "with_spin_orbit": {"sizes_of_spin_moments_μB": {"O": {"from": 0.0, "to": 0.17}}}, "without_it_on_the_same_k_points": {"sizes_of_spin_moments_μB": {"O": {"from": 0.0, "to": 0.17}}}, "list_of_orders": [{"order": "the ground state's order (spins opposed in all of the O3–O7 pairs at 2.76 Å, none of the O12–O2 pairs at 2.82 Å and all of the O2–O7 pairs at 8.81 Å)", "energy_meV_per_magnetic_atom": -1.1}, {"order": "spins opposed in all of the O3–O7 pairs at 2.76 Å, all of the O12–O2 pairs at 2.82 Å and all of the O2–O7 pairs at 8.81 Å", "energy_meV_per_magnetic_atom": -0.4}, {"order": "parallel spins", "energy_meV_per_magnetic_atom": 0}]}, "structure": {"cell": {"a": 6.991, "b": 7.003, "c": 9.528, "alpha": 98.14, "beta": 97.1, "gamma": 118.37}, "sites": [["La", "1a", 0, 0, 0], ["La", "1a", 0.3297, 0.6495, 0.9676], ["Bi", "1a", 0.1827, 0.4372, 0.3202], ["Bi", "1a", 0.2766, 0.2545, 0.6631], ["Bi", "1a", 0.4603, 0.1234, 0.3092], ["Bi", "1a", 0.5619, 0.901, 0.6626], ["Bi", "1a", 0.644, 0.3038, 0.9704], ["Bi", "1a", 0.7642, 0.8433, 0.3219], ["Bi", "1a", 0.9031, 0.5342, 0.6608], ["O", "1a", 0.0814, 0.3807, 0.0972], ["O", "1a", 0.1127, 0.0725, 0.266], ["O", "1a", 0.414, 0.7833, 0.2824], ["O", "1a", 0.2279, 0.8013, 0.6282], ["O", "1a", 0.3083, 0.2509, 0.8859], ["O", "1a", 0.4031, 0.0524, 0.086], ["O", "1a", 0.5176, 0.4615, 0.3343], ["O", "1a", 0.5037, 0.597, 0.7375], ["O", "1a", 0.5985, 0.2487, 0.7244], ["O", "1a", 0.6445, 0.9938, 0.8941], ["O", "1a", 0.693, 0.7325, 0.0989], ["O", "1a", 0.7999, 0.1906, 0.3431], ["O", "1a", 1.0355, 0.3449, 0.7328], ["O", "1a", 1.0021, 0.6877, 0.8812]], "relaxed_in": "r²SCAN+rVV10", "starting_structure": "a calculated one from the Materials Project"}, "ground_state": {"method": "r²SCAN+rVV10", "program": "dft", "energy_above_hull_meV_per_atom": 69}, "notes_on_the_results": {"notes": ["By their coarse meshes of k-points, the list's energies can be several meV off.", "The crystal's relaxation moved far from the starting structure.", "The magnetic order is undecided, since the lowest states are too close to rank with confidence. One of them has a net moment of 1.0 μB per formula unit, and the values are for another. Spins are opposed in all of the O3–O7 pairs at 2.76 Å and in none of the O12–O2 pairs at 2.82 Å. The spins form (0 1 −2) layers 1.1 to 1.8 Å apart, three up and three down.", "This is the lowest state found from 28 collinear starts. The list's distances and energies, per magnetic atom, are from rougher runs with fewer k-points, on one structure close to the final one. With the two compared states relaxed and with the full k-points, this state lies 0.9 meV per magnetic atom below parallel spins. In the rougher runs, an opposed order at −1.1 meV per magnetic atom has a gap in r²SCAN+rVV10 that is 0.17 eV wider than parallel spins'. The list leaves out further states, from 0.0 up. The atoms that count as magnetic here are 2/7 of the O.", "The ground state's band edges weren't searched for again with spin–orbit coupling, so its gap with that may be too wide.", "Where a spin is spread over several atoms, as here, the gap in r²SCAN+rVV10 was typically about half of HSE06's in our tests."]}}